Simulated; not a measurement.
{"formula": "Pb(PF6)F", "space_group": "P-1", "property": "relaxed structure and formation energy", "method": {"name": "r²SCAN+rVV10", "program": "dft", "known_error": "On crystals of molecules or chains in our tests, it missed measured formation enthalpies by 0.07 eV per atom and volumes by 3% on average; but in 131 F-rich crystals, r²SCAN+rVV10, mostly without a U, made every volume smaller than the measured one, by 6% on average. Its competing phases and elements may have used any of our builds. Put on one zero, their energies agreed within 0.13 meV per atom in nine of ten, but about one magnetic run in fifty ended in another state."}, "notes": ["A learned potential took the relaxation's first steps, and DFT finished it. No distortion of lower symmetry was looked for, except any that an order of spins or orbitals brings, so the crystal may be unstable against one.", "The values with spin–orbit coupling rest on a further run, with no atom moved. All the others leave it out. In our tests on four compounds of Pb, formation energies lay 0.12 eV per atom below measured enthalpies on average without the coupling, and 0.03 below with it.", "The hull is built from a list of measured and predicted phases of these elements, in the same method. Most of those were relaxed by a learned potential and then loosely by DFT, which in a few left the potential's cell as it was.", "Without spin–orbit coupling, which lowers free atoms of Tl, Pb, Bi and Po, the cohesive energy is too high.", "A label such as F1 counts that element's sites, in the structure's order.", "The formation energy is relative to fcc Pb, black P (measured enthalpies usually start from red P or else from white P, which lies higher) and F₂ molecules.", "Our list of phases has no other structure of this formula, so none was compared.", "Without spin–orbit coupling, the gap in r²SCAN+rVV10 of a halide of Tl or Pb is typically about 10% too narrow.", "With spin–orbit coupling a gap in r²SCAN+rVV10 is usually too narrow, so it needn't be nearer the real one than the gap without."], "structure": {"cell": {"a": 4.55, "b": 7.054, "c": 7.226, "alpha": 106.16, "beta": 101.89, "gamma": 90.42}, "sites": [["Pb", "2i", 0.1759, 0.3414, 0.2883], ["P", "2i", 0.3528, 0.1889, 0.7877], ["F", "2i", 0.0894, 0.0689, 0.8365], ["F", "2i", 0.1409, 0.1843, 0.5762], ["F", "2i", 0.2151, 0.3955, 0.8883], ["F", "2i", 0.2806, 0.5828, 0.5868], ["F", "2i", 0.3844, 0.6891, 0.2596], ["F", "2i", 0.4375, 0.7994, 0.9989], ["F", "2i", 0.4844, 0.9843, 0.689]], "relaxed_in": "r²SCAN+rVV10", "before_relaxation": {"source": "a guess, made by putting other elements into another crystal's structure, and relaxing or resizing it with learned potentials", "space_group": "P-1", "cell": {"a": 4.613, "b": 7.096, "c": 7.347, "alpha": 105.43, "beta": 100.91, "gamma": 90.78}, "sites": [["Pb", "2i", 0.1814, 0.3443, 0.2967], ["P", "2i", 0.3574, 0.1902, 0.7904], ["F", "2i", 0.0966, 0.0658, 0.8342], ["F", "2i", 0.1581, 0.1836, 0.58], ["F", "2i", 0.2115, 0.3918, 0.884], ["F", "2i", 0.2792, 0.5841, 0.585], ["F", "2i", 0.3821, 0.6838, 0.2539], ["F", "2i", 0.4454, 0.7966, 0.9989], ["F", "2i", 0.4987, 0.9905, 0.6973]]}}, "values": {"formation_energy_eV_per_atom": -2.822, "energy_above_hull_meV_per_atom": 0, "cohesive_energy_eV_per_atom": 4.25, "band_gap_eV": 6.23, "gap_is_direct": true, "least_direct_gap_eV": 6.23, "density_g_per_cm3": 5.67, "volume_Å3_per_atom": 12.08, "magnetic_order": "none", "formation_energy_with_spin_orbit_eV_per_atom": -2.779, "band_gap_with_spin_orbit_eV": 5.65, "least_direct_gap_with_spin_orbit_eV": 5.73, "dimensions_of_bonding": 1, "is_polar": false, "nearest_neighbours_Å": {"P–F": 1.6, "Pb–F": 2.3}, "neighbours": {"Pb": "6 F at 2.30 to 2.80 Å [3 more F at 2.94 to 2.96 Å]", "P": "6 F at 1.60 to 1.63 Å", "F1, F3 and F6": "1 P at 1.61 to 1.63 Å", "F2, F5 and F7": "1 P at 1.60 to 1.62 Å and 1 Pb at 2.65 to 2.80 Å (P–F–Pb 136 to 152°)", "F4": "3 Pb (1 at 2.30, 1 at 2.44 and 1 at 2.45 Å)"}, "shortest_distances_of_other_pairs_Å": {"Pb–Pb": 3.9}, "lowest_mixture_of_other_formulas": [{"formula": "PF5", "space_group": "P6_3/mmc", "share_of_atoms": 0.667, "formation_energy_eV_per_atom": -2.827, "structure_is_from": "the Materials Project"}, {"formula": "PbF2", "space_group": "Pnma", "share_of_atoms": 0.333, "formation_energy_eV_per_atom": -2.591, "structure_is_from": "the Materials Project"}], "energy_above_that_mixture_meV_per_atom": -74}, "notes_on_the_results": {"notes": ["Through its 6 F, Pb shares edges with 2 Pb, and corners with 2 Pb (Pb–F–Pb 137°) and 3 P. Through its 6 F, P shares corners with 3 Pb.", "The strongest bonds, judged by their lengths, form chains, and the shortest contact between those is F–F at 2.72 Å.", "The relaxed crystal is itself among the listed phases, one built by analogy with a form of PbAsF₇.", "No moments survive from a start with parallel spins.", "The band gap is direct, at the zone-boundary point k = (0, 0.5, −0.5). The valence bands are as high at Γ, to within 0.01 eV. Here k is in the reciprocal axes of the conventional cell."]}, "run_times": {"relaxation_and_ground_state": ["The learned potential PET-MAD, first guess at the structure, which DFT may not use (18 atoms): 18 s on 4 vCPUs (AMD EPYC).", "r²SCAN+rVV10 single point (18 atoms, 45 k-points, spin-polarised): 19 s on 16 vCPUs (Intel Xeon).", "r²SCAN+rVV10 single point (18 atoms, 36 k-points): 14 s on 4 vCPUs (Intel Xeon).", "r²SCAN+rVV10 relaxation, 2 runs (18 atoms): 16 s (200 k-points, 2 steps) and 28 s (45 k-points, 8 steps) on 16 vCPUs (Intel Xeon).", "r²SCAN+rVV10 single point with band energies, 3 runs (18 atoms, 45 k-points): from 6 s (bands at 30 k-points) to 14 s (bands at 46 k-points) on 16 vCPUs (Intel Xeon), summing to 31 s.", "r²SCAN+rVV10+SOC single point with band energies, 2 runs (18 atoms, 36 k-points): 14 s (with a search for the band edges over many further k-points) and 30 s (bands at 13 k-points) on 16 vCPUs.", "Together these used 39 vCPU-minutes."]}}